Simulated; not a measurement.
{"formula": "Bi2GeS4", "space_group": "R-3m", "property": "vacancy", "of": {"defect": "Ge vacancy", "charge": 0}, "method": {"name": "r²SCAN+rVV10 supercell, relaxed in a fixed cell", "program": "dft", "known_error": "In 25 pure metals the vacancy's energy was 0.3 eV from the measured one on average and up to 1.1 eV off, and five vacancies other than O's in compounds with a gap were 0.2 to 1.1 eV too low; no alloy or metallic compound was checked, and of magnetic compounds only two oxides, whose O vacancies were 0.3 and 0.9 eV too high."}, "notes": ["It is in a supercell of 63 atoms that repeats every 11.9 Å.", "This functional tends to spread holes that may really be localised, with a distortion and a deep level, and no starting structure was made to localise a single one.", "Only the neutral defect was calculated, though in a crystal with a gap a charged one may cost less.", "The values leave out spin–orbit coupling.", "The remaining notes are on the crystal's structure and ground state.", "The ground state's two gaps alone don't show whether spin–orbit coupling has inverted the bands.", "Without spin–orbit coupling, the gap in r²SCAN+rVV10 of a compound of Pb, Bi or Po can be far wider than the real one, as it is in PbTe and Bi₂Te₃.", "With spin–orbit coupling a gap in r²SCAN+rVV10 is usually too narrow, unless the bands are inverted, so it needn't be nearer the real one than the gap without."], "caution": "Some of these results are doubtful; see the notes after them.", "values": {"formation_energy_with_its_atom_put_in_its_element_eV": 1.02, "the_same_with_no_atom_moved_eV": 1.67, "element_as": "Ge (space group Fd-3m)", "change_of_net_moment_muB": 0.0}, "structure": {"cell": {"a": 3.959, "c": 37.547}, "sites": [["Bi", "6c", 0, 0, 0.4238], ["Ge", "3a", 0, 0, 0], ["S", "6c", 0, 0, 0.1294], ["S", "6c", 0, 0, 0.2936]], "relaxed_in": "r²SCAN+rVV10", "starting_structure": "a calculated one, made by putting other elements into a structure from the Materials Project or the Crystallography Open Database and relaxing it with the learned potential PET-OMat"}, "ground_state": {"method": "r²SCAN+rVV10", "program": "dft", "energy_above_hull_meV_per_atom": 68, "magnetic_order": "none"}, "notes_on_the_results": {"notes": ["The energy with no atom moved is rough, since it adds the gain by relaxing as found on the relaxation's coarser k-points.", "Relaxing moves the nearest atoms: 6 S by 0.04 Å outwards on average.", "The crystal's gap in r²SCAN+rVV10 is 0.93 eV, and the vacancy leaves 2.0 holes in the valence band or near it. Electrons or holes crowd the band of so small a cell, and an estimate of that, 0.11 eV, has been taken off the energy. Even so, the vacancy's energy can lie 0.5 eV from a lone one's.", "The final run's finer k-points raised the vacancy's energy by 0.10 eV, which is included. A learned potential (PET-OMat) gave DFT its first guess, and found no other low minimum by pushing the atoms around this vacancy. Two further starting structures for DFT had a new bond between two of the vacancy's anions. Those gave no clearly lower form. Also relaxed: the same site from a starting structure with bonded anions, 0.68 eV higher (its largest move is S's 1.14 Å and its shortest new contact is S–S at 2.11 Å). A hybrid might put the form with bonded anions lowest, since a functional without exact exchange favours holes that are spread out. HSE with 34.5% exact exchange and spin–orbit coupling puts the Te–Te pair of CdTe's Cd vacancy 0.52 eV under the tetrahedral form (Kavanagh et al., arXiv:2103.00984).", "The crystal lies above a mixture that has elemental Ge, so Ge's chemical potential in it may be above the element's, which would raise the energy by as much.", "The remaining notes are on the crystal's structure and ground state.", "Another structure of this formula, one built by analogy with a form of PbBi₂S₄, in space group Pnma, lies 9 meV per atom below the crystal."]}, "run_times": {"this_property": ["The learned potential PET-OMat, relaxations of a supercell with a vacancy (62 atoms, 1 defect position): 37 s on 16 vCPUs (AMD EPYC).", "r²SCAN+rVV10 relaxation in a fixed cell, 4 runs (6 k-points): from 26 s (63 atoms, 6 steps) to 83 s (62 atoms, 15 steps) on 16 vCPUs (AMD EPYC), summing to 3.5 min.", "r²SCAN+rVV10 single point, 9 runs: from 14 s (62 atoms, 6 k-points) to 46 s (62 atoms, 6 k-points, spin-polarised) on 16 vCPUs, summing to 4.3 min.", "r²SCAN+rVV10 single point, 2 runs (7 atoms): 6 s (54 k-points) and 18 s (135 k-points) on 4 vCPUs (Intel Xeon).", "Together these used 2.3 vCPU-hours.", "Its runs, timed or not, include those on the perfect crystal, but not any shared ones behind its element's energy."]}}